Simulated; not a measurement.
{"formula": "AgCuHgGeS4", "space_group": "I-4", "property": "surface energy and band edges", "of": {"face": "(1 0 1)", "terminations": ["half a plane of Hg, with S at 0.84 Å beneath it as cut", "half a plane of Hg, with S at 0.66 Å beneath it as cut"]}, "method": {"name": "r²SCAN on a slab, with HSE06 for the band edges that are marked so", "program": "dft", "known_error": "In our tests on ten faces, ionisation energies were on average 0.4 eV off in HSE06 and 0.8 in r²SCAN, and up to 1.1 and 1.7 too low (MgO), and seven faces' affinities 0.3 and 0.4 eV off on average, and up to 0.9 and 1.2; the surface energy is untested."}, "notes": ["The cut leaves half of one plane on each side, and a face that ends in a whole plane can have very different values.", "The cut breaks 5.8 Hg–S (2.59 Å), 2.9 Ag–S (2.53 Å) and 2.9 Cu–S (2.29 Å) bonds per nm², for the two new faces together.", "The slab's two sides differ, so its energy and stress are their means, and any pair of numbers is in the order of the terminations.", "The slab is bare and stoichiometric. A learned potential (PET-OMat) chose its cut and starting positions, from which r²SCAN relaxed it, with its middle held. A reconstruction may have been missed.", "The values leave out spin–orbit coupling.", "The remaining notes are on the crystal's structure and ground state.", "r²SCAN puts Cu's and Ag's filled d levels too high, so such a compound's gap is typically 0.6 to 1.1 eV too narrow, and can close."], "caution": "Some of these results are doubtful; see the notes after them.", "structure": {"cell": {"a": 5.632, "c": 10.804}, "sites": [["Ag", "2a", 0, 0, 0], ["Cu", "2b", 0, 0, 0.5], ["Hg", "2c", 0, 0.5, 0.25], ["Ge", "2d", 0, 0.5, 0.75], ["S", "8g", 0.2051, 0.2579, 0.6237]], "relaxed_in": "r²SCAN", "starting_structure": "a calculated one from the Open Quantum Materials Database", "slab": {"atoms": 80, "thickness_A": 25.0, "surface_cell": {"a": 6.71, "b": 10.42, "gamma": 101.0}}}, "values": {"mean_surface_energy_J_per_m2": 0.37, "ionisation_energy_eV": [5.27, 5.16], "electron_affinity_eV": [5.0, 4.89], "ionisation_energy_hse06_eV": [5.8, 5.69], "electron_affinity_hse06_eV": [4.76, 4.65], "mean_tensile_surface_stress_averaged_over_directions_N_per_m": -0.2, "outer_atoms_move_out_from_slab_middle_A": [{"Hg": -1.04}, {"Hg": -1.05}]}, "ground_state": {"method": "r²SCAN", "program": "dft", "energy_above_hull_meV_per_atom": 6, "magnetic_order": "none"}, "notes_on_the_results": {"notes": ["Relaxing moves Hg atoms by up to 1.2 Å, so the values are of a face that has rearranged, and may no longer end as it was cut.", "Another cut of this face, which the learned potential puts about as low or lower, wasn't calculated to the end or failed a check."]}, "run_times": {"this_property": ["The learned potential PET-OMat, first guess at the structure, which DFT may not use (8 atoms): 8 s on 4 vCPUs (AMD EPYC).", "The learned potential PET-OMat, screening and relaxations of candidate slabs, 3 runs (at most 128 atoms): from 45 s (1 face) to 5.4 min (14 faces) on 16 vCPUs (AMD EPYC), summing to 7.3 min.", "r²SCAN single point, 24 runs: from 17 s (16 atoms, 105 k-points) to 7.6 min (96 atoms, 30 k-points, cell with vacuum) on 16 vCPUs (AMD EPYC), summing to 43 min.", "r²SCAN single point (8 atoms, 180 k-points): 24 s on 4 vCPUs (AMD EPYC).", "r²SCAN relaxation in a fixed cell, 6 runs (cell with vacuum): from 55 s (48 atoms, 8 k-points, 5 steps) to 4.1 min (80 atoms, 12 k-points, 7 steps) on 16 vCPUs (AMD EPYC), summing to 11 min.", "r²SCAN single point with band energies, 3 runs (15 k-points, cell with vacuum): from 1.7 min (48 atoms, bands at 22 k-points) to 3.6 min (80 atoms, bands at 17 k-points) on 16 vCPUs (AMD EPYC), summing to 8.2 min.", "r²SCAN single point with band energies (8 atoms, 5×5×5 k-mesh, bands at 1 k-point): 11 s on 4 vCPUs (AMD EPYC).", "HSE06 single point with band energies (8 atoms, 5×5×5 k-mesh, bands at 1 k-point): 33 s on 16 vCPUs (AMD EPYC).", "HSE06 single point, 3 runs (6 k-points, cell with vacuum): from 14 min (32 atoms) to 39 min (48 atoms) on 16 vCPUs (AMD EPYC), summing to 87 min.", "Together these used 42 vCPU-hours.", "These runs were for 5 cuts of its faces together."]}}